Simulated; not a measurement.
{"formula": "AuSb2H4F16", "space_group": "P-1", "property": "lattice thermal conductivity", "of": {"temperature_K": 300}, "method": {"name": "the phonons' Boltzmann equation with three-phonon, four-phonon and isotope scattering but none by spins, and wave-like tunnelling between branches, on forces from r²SCAN+rVV10", "program": "The DFT code, phono3py 4.13 and FourPhonon 1.3, with our own scripts for the force constants", "known_error": "In our tests near 300 K, some in PBEsol, crystals that were too anharmonic for this method or had imaginary modes came out at 0.3 to 4 times the measured value."}, "notes": ["The forces are those of the ferromagnetic state that was calculated, at 0 K. Heat that the spins carry is left out, and so is their scattering of phonons. That scattering would lower the lattice's part, above all where the spins are disordered. In our test at 300 K, MnF₂, MnO and MnTe, and NiO and Fe₂O₃ with a U, came out at 0.7 to 1.4 times their measured conductivities, but Cr₂O₃ at 3.4 times.", "An element's sites are numbered in the order in which the structure lists them.", "Wavevectors q are in the reciprocal axes of the conventional cell.", "The values leave out spin–orbit coupling.", "The remaining notes are on the crystal's structure and ground state.", "Without a U, the gap in r²SCAN+rVV10 of a compound with moments on an open d shell can be several times too narrow.", "With spin–orbit coupling a gap in r²SCAN+rVV10 is usually too narrow, so it needn't be nearer the real one than the gap without.", "r²SCAN+rVV10 can choose the wrong magnetic order, or give one to a crystal that really has none."], "caution": "Some of these results are doubtful; see the notes after them.", "values": {"conductivity_W_per_m_K": null}, "structure": {"cell": {"a": 5.509, "b": 5.492, "c": 9.115, "alpha": 90.09, "beta": 84.5, "gamma": 87.93}, "sites": [["Au", "1a", 0, 0, 0], ["Sb", "2i", 0.4249, 0.2932, 0.7383], ["H", "2i", 0.0871, 0.2545, 0.462], ["H", "2i", 0.123, 0.2276, 0.2457], ["F", "2i", 0.0043, 0.7224, 0.6227], ["F", "2i", 0.1767, 0.233, 0.6109], ["F", "2i", 0.208, 0.1891, 0.1451], ["F", "2i", 0.1818, 0.4561, 0.8652], ["F", "2i", 0.3093, -0.0075, 0.8385], ["F", "2i", 0.3492, 0.6878, 0.1202], ["F", "2i", 0.3535, 0.9015, 0.3828], ["F", "2i", 0.4783, 0.4186, 0.3554]], "relaxed_in": "r²SCAN+rVV10", "starting_structure": "a measured one from the Crystallography Open Database"}, "ground_state": {"method": "r²SCAN+rVV10", "program": "dft", "energy_above_hull_meV_per_atom": 0, "magnetic_order": "ferromagnetic", "kind_of_order_is_decided_in_this_method": false}, "notes_on_the_results": {"notes": ["The conductivity isn't settled, since the calculation gives its phonons a mean width of 12.8% of their frequencies, which is too wide for the method, whose limit is 8%. That width may be the method's error, since the crystal has stiff bonds, with phonons up to 3328 cm⁻¹, and where such bonds swing, as in a molecular ion, this method can overstate four-phonon scattering. Without four-phonon scattering, whose calculated rates are unsure once they are so high, the mean width would be 4.5%. The fitted force constants give no imaginary phonon.", "Much of the heat would pass by tunnelling between modes, which this method overestimates in a crystal of weakly bound layers, chains or molecules. The solution itself came to 0.89 W/(m K), as a mean over directions. That and the figures below may be far off, and count as no values. In our tests, crystals that were too anharmonic mostly came out at 0.4 to 0.9 times their measured conductivities, but CuI at 4 times. The force constants were fitted to the forces in 142 randomly displaced supercells, with Born charges found by perturbation theory with PBEsol+U, on the crystal as relaxed in that, with a U of 2.5 eV on Au.", "By direction, the solution came to 0.84 W/(m K) along a, 0.64 along b and 1.21 along c. The lowest isn't settled, since much of it is tunnelling between modes, which this method overestimates across weakly bound layers or chains. The middle principal value, 0.83, may be too high, since 59% of it is tunnelling between modes, which this method overestimates across weakly bound chains or molecules.", "The heat capacity is 2.50 MJ/(m³ K). In displacements as large as classical thermal motion's, the cubic forces are 22% of the harmonic ones. The strongest bonds set that figure, which says little of a loosely held atom. Over all the modes, most of which carry little heat, the phonons' widths are on average 12.8% of their frequencies, and would be 4.5% without four-phonon scattering. Four-phonon collisions make 35% of the scattering of those that carry the heat.", "Half of the heat is carried by phonons below 31 cm⁻¹, and nine tenths below 127, in a spectrum that reaches 3328 and whose widest gap runs from 1173 to 2465. Half is carried by free paths of over 4.2 nm, in modes that hold 1.00% of the heat capacity. Half is carried by phonons that are faster than 1.4 km/s, and half by those that live longer than 2.9 ps. These medians follow whichever modes still carry the heat, so more scattering can raise them.", "By frequency, in steps of 50 cm⁻¹ from zero, the shares of the heat are 76, 11, 4, 1, 1 and 4%, with 3% above 300. By branch, counted from the lowest at each wavevector, the first 6 carry 27, 27, 19, 4, 2 and 1%, and the other 63 together 19%.", "These are the 8 modes with the largest shares of the heat on this mesh of 245 wavevectors, each with its number of equivalent wavevectors, its frequency, speed and lifetime, and their joint share: branch 1 at q = (1/7, 0, 0), ×2, 13 cm⁻¹, 1.8 km/s, 12 ps, 3.0%; branch 3 at q = (0, 0, 1/5), ×2, 24 cm⁻¹, 3.0 km/s, 4.9 ps, 2.8%; branch 2 at q = (1/7, 0, 0), ×2, 16 cm⁻¹, 1.9 km/s, 8.1 ps, 2.3%; branch 2 at q = (0, 1/7, 0), ×2, 14 cm⁻¹, 1.9 km/s, 7.4 ps, 2.1%; branch 3 at q = (1/7, 0, 0), ×2, 22 cm⁻¹, 2.4 km/s, 4.2 ps, 1.9%; branch 3 at q = (1/7, 0, 1/5), ×2, 33 cm⁻¹, 2.7 km/s, 3.6 ps, 1.8%; branch 3 at q = (0, 1/7, −1/5), ×2, 29 cm⁻¹, 2.5 km/s, 4.4 ps, 1.7%; branch 3 at q = (0, 1/7, 0), ×2, 21 cm⁻¹, 2.3 km/s, 3.8 ps, 1.6%. The modes nearest Γ also stand for the longer waves that the mesh misses, so their shares, and those of the lowest frequencies, depend on the mesh. The four-phonon rates are sampled at random, so the lifetime and share of a mode that is scattered mostly that way can be far off.", "It would be 27% higher without four-phonon scattering, the same with one isotope of each element, and the same by relaxation times, which treat every collision as resisting the flow. Tunnelling between modes gives 65% of it, or 0.58 W/(m K), which is left out of the shares of the heat above. Our own correction for the longest sound waves, which phono3py's mesh samples poorly, gives 5% of the conductivity. In grains of 100 nm, whose walls scatter every phonon, it is 0.87 W/(m K), or 98% as much. That includes 0.58 W/(m K) of tunnelling, which was calculated again with the walls' scattering added to the modes' widths. Of the heat in those grains, tunnelling aside, half is carried below 32 cm⁻¹ and nine tenths below 143, and the lowest three branches carry 71%. Tunnelling isn't calculated again for the mean values without four-phonon scattering and with one isotope of each element, but is held at 0.58 W/(m K).", "By the fitted force constants, the lowest optical mode at Γ is 37 cm⁻¹, moving the atoms mostly along b, with 64% of its kinetic energy on F (18% on F1 and 15% on F2) and 36% on Sb; and the lowest mode of the waves that double the cell, at q = (0, 0, 1/2), is 19 cm⁻¹, moving the atoms mostly along b, with 37% of its kinetic energy on F, 36% on Au and 27% on Sb. Under 40 cm⁻¹ the fit can be off by tens of cm⁻¹, and can hide a weak instability. A mode can be low because its atoms are heavy, so these shares needn't show which atom is held most loosely.", "At 300 K its phonons are strongly damped. Heat then also shifts their frequencies, which is left out, and can change the value by a third or more. The widths and the four-phonon share may be too high, and the conductivity too low, since the crystal has stiff bonds, with phonons up to 3328 cm⁻¹, and where such bonds swing, as in a molecular ion, this method can overstate four-phonon scattering. Hydrogen's zero-point motion is large, and its effect on the force constants is left out. In our test, r²SCAN gave LiH 1.5 times its measured conductivity, and NaH 3 times a pressed pellet's.", "A separate calculation of its harmonic spectrum, by frozen waves, found no imaginary mode at its own wavevectors.", "The remaining notes are on the crystal's structure and ground state.", "Its volume ends 8% smaller and its cell's b ends 6% shorter than in the measured structure from which it began. The calculation leaves out thermal and zero-point expansion.", "The magnetic order is undecided, since the lowest states are too close to rank with confidence.", "The gap depends on the order: in r²SCAN+rVV10 and on the same k-points, another state, with opposed spins and no net moment, has a gap that is 0.08 eV wider."]}, "run_times": {"this_property": ["Drawing of randomly displaced supercells: 4 s on 4 vCPUs (Intel Xeon).", "r²SCAN+rVV10 single point, 146 runs (spin-polarised): from 9 s (69 atoms, 2×2×2 k-mesh) to 2.0 min (115 atoms, 2×2×2 k-mesh) on 16 vCPUs, summing to 73 min.", "PBEsol+U single point, 4 runs (23 atoms, spin-polarised): from 12 s (18 k-points, light settings) to 25 s (36 k-points) on 4 vCPUs (Intel Xeon), summing to 70 s.", "PBEsol+U search for the lowest filling of the orbitals, 2 runs (23 atoms, spin-polarised, light settings): 23 s (12 k-points) and 23 s (8 k-points) on 4 vCPUs (Intel Xeon).", "PBEsol+U relaxation, 3 runs (23 atoms, spin-polarised): from 8 s (32 k-points, 2 steps) to 58 s (36 k-points, 19 steps) on 16 vCPUs, summing to 87 s.", "PBEsol+U single point with band energies, 2 runs (23 atoms, 120 k-points, spin-polarised): 20 s (bands at 131 k-points) and 23 s (bands at 53 k-points) on 16 vCPUs (AMD EPYC).", "PBEsol+U DFPT permittivity and Born charges with their ground state (23 atoms, 48 k-points, further k-points of its own for the field's response, spin-polarised): 74 s on 16 vCPUs (Intel Xeon).", "phono3py and FourPhonon, phonon Boltzmann transport with three-phonon scattering and randomly sampled four-phonon processes, after a fit of force constants to given forces (23 atoms, 245 three-phonon q-points): 22 min on 16 vCPUs (AMD EPYC).", "Together these used 26 vCPU-hours."]}}